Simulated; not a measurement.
{"formula": "CsBaMnS4", "space_group": "P2_1/m", "property": "magnetocrystalline anisotropy and orbital moments", "method": {"name": "r²SCAN with spin–orbit coupling, in the projected form, by second variation", "program": "dft", "known_error": "Our tests hardly cover such a crystal, and so don't give its error. r²SCAN has no unique form for spins that can tilt. On 60 random magnets with small cells, in the DFT code but with older PAW data and coarser k-meshes, the spin–orbit part in its multicollinear form, which we trust less, differed from the projected form's by a median of 21%, and had the other sign for 6. In the projected form, second variation came within 10% of self-consistent runs for 56 of the 58 of those that had both."}, "notes": ["The anisotropy is for 0 K, and includes the dipolar energy. We haven't tested the orbital moments against measurements.", "An element's sites are numbered as they come in the structure.", "The remaining notes are on the crystal's structure and ground state.", "Without a U, the gap in r²SCAN+rVV10 of a compound with moments on an open d shell can be several times too narrow.", "r²SCAN+rVV10 can choose the wrong magnetic order, or give one to a crystal that really has none."], "caution": "Some of these results are doubtful; see the notes after them.", "structure": {"cell": {"a": 6.478, "b": 6.774, "c": 9.806, "beta": 110.52}, "sites": [["Cs", "2e", 0.1522, 0.25, 0.4051], ["Ba", "2e", 0.2803, 0.25, 0.9749], ["Mn", "2e", 0.6582, 0.25, 0.7886], ["S", "2e", 0.8184, 0.25, 0.02], ["S", "2e", 0.881, 0.25, 0.6789], ["S", "4f", 0.4544, 0.0016, 0.739]], "relaxed_in": "r²SCAN+rVV10", "starting_structure": "a calculated one from the Alexandria database"}, "values": {"anisotropy_constant_MJ_per_m3": 0.0026, "anisotropy_energy_meV_per_magnetic_atom": 0.0032, "easy_axis": "b", "hard_axis": "[201]", "direction_is_clear_of_the_known_error": false, "spin_magnetisation_T": 0.12, "orbital_moments_μB": {"spins along b": {"Mn": -0.006, "S1": -0.002, "S2": -0.004, "S3": 0.001}, "spins along [−0.82 0 1]": {"Mn": -0.003, "S1": -0.001, "S2": 0.002, "S3": -0.003}}}, "ground_state": {"method": "r²SCAN+rVV10", "program": "dft", "energy_above_hull_meV_per_atom": 61, "magnetic_order": "ferromagnetic"}, "notes_on_the_results": {"notes": ["These values may be far off, even in sign, since it is an insulator whose Mn has 2 of one spin's d orbitals, and none of the other's, over 80% full.", "Spin–orbit coupling is added to the collinear state by second variation. In r²SCAN the spin moments within atomic spheres are Mn 1.83 μB. Without spin–orbit coupling, and on a rough k-mesh, the gap is about 0.8 eV.", "The easiest direction comes out as b. Spins along [−0.82 0 1] cost 0.0032 meV per magnetic atom more, and along [201], the hardest, 0.0061. The barrier between the first two is K = 0.0026 MJ/m³, to within about 0.0001 from the k-points and their smearing. K is less than semilocal functionals usually miss by in an insulator, so which direction is easier isn't settled.", "In meV per magnetic atom, the energy along [−0.82 0 1] less that along b is made of +0.0034 from spin–orbit coupling in second variation and −0.0002 from the dipolar fields between the atoms (without a sample's shape). Half the change in each element's spin–orbit energy is Cs −0.0027, Ba +0.0020, Mn +0.0060, S −0.0019. That splits what two elements cause together equally between them, and would add up to the first part if second order were exact.", "Orbital moments are means over a site's atoms, projected on orthogonalised (Löwdin) atomic orbitals, in second variation, and positive where parallel to the atom's spin.", "The anisotropy field 2|K|/M would be 0.056 T and the hardness 0.49, but no field, magnetic hardness or energy product is given as a value, since K's sign isn't settled.", "The dipolar part is summed over the spin density of the run without spin–orbit coupling. It leaves out each atom's field on itself, taking an atom to be all the points that lie nearest to it. With touching spheres as the atoms, it would be +0.0003 meV per magnetic atom, in place of −0.0002.", "In its projected form, r²SCAN sees the spin density only along the direction that is being tested, so a tilt of the spins away from that direction has no exchange field.", "The finest k-mesh has 288 points, with a smearing of 0.05 eV. The directions are compared by their free energies at that smearing. The PAW data and the cutoff, of 528 eV, are the defaults of the DFT code."]}, "run_times": {"this_property": ["r²SCAN single point (14 atoms, 36 k-points, spin-polarised): 37 s on 4 vCPUs (Intel Xeon).", "NumPy and SciPy, dipolar sum over the spin density: 21 s on 4 vCPUs (Intel Xeon).", "r²SCAN single point with force-theorem magnetic anisotropy, continued from the converged state, 2 runs (14 atoms, 36 k-points, spin-polarised): 1.7 min and 4.8 min (288-point k-mesh for the non-self-consistent bands) on 4 vCPUs (Intel Xeon).", "Together these used 30 vCPU-minutes."]}}